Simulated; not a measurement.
{"formula": "Cr2B", "space_group": "I4/mcm", "property": "phonon spectrum", "method": {"name": "harmonic phonons by finite displacements in r²SCAN", "program": "Our DFT code for the forces and phonopy 4.13 for the interpolation, with our own scripts for the force constants and sums", "known_error": "In our tests of r²SCAN, 11 of 136 crystals with a measured structure had an imaginary mode, and in 7 crystals whose lowest mode was at 20i to 73i cm⁻¹, VASP's lay within 9 cm⁻¹ of it."}, "notes": ["The force constants are from frozen waves at 13 distinct wavevectors, on a superlattice that is at least 16 Å across. The softest waves were calculated again with more k-points.", "The electrons are smeared by 0.15 eV, which weakens any anomaly that comes from the Fermi surface.", "The zone's boundary is listed only where a wave doubles the cell.", "In a metal an imaginary mode can depend on the functional: in our test on a compound without moments, one of about 70i cm⁻¹ in r²SCAN was a real 75 in PBEsol.", "The k-points can move a metal's low modes far: in our tests a denser mesh raised one by half in one metal, and made a large imaginary one real in another.", "The dispersion's lines are in the reciprocal axes of the conventional cell, and run from Γ up to the wave that doubles the primitive cell. A point with * is interpolated, which is least sure for the lowest branches, and can make a real mode imaginary.", "A negative frequency is an imaginary one.", "Wavevectors q are in the reciprocal axes of the conventional cell. After ≡ comes the shortest equivalent one.", "The remaining notes are on the crystal's structure and ground state.", "A real form can lie above another if it is made at high pressure or temperature. DFT can also misrank two forms, as r²SCAN puts rutile above anatase, and hcp Co above bcc.", "r²SCAN puts the magnetic metals Cr, Fe and Co too low in energy beside many of their compounds, so one that has been made can seem unstable, most of all where that element is among its competing phases."], "caution": "Some of these results are doubtful; see the notes after them.", "values": {"has_imaginary_modes": true, "most_imaginary_frequency_cm-1": -58, "most_imaginary_at": "Γ", "highest_frequency_cm-1": 671, "optical_frequencies_at_gamma_cm-1": [-58, 275, 275, 279, 279, 293, 295, 330, 360, 499, 512, 651, 651, 671, 671], "frequencies_at_zone_boundary_cm-1": {"q = (1/2, 1/2, 0)": [178, 207, 219, 220, 237, 237, 244, 282, 287, 290, 309, 331, 458, 513, 631, 637, 649, 663], "q = (1/2, 0, 1/2)": [201, 201, 220, 220, 257, 257, 289, 289, 299, 299, 319, 319, 491, 491, 643, 643, 646, 646], "q = (0, 0, 1) ≡ (1, 0, 0)": [210, 234, 234, 256, 256, 298, 298, 299, 301, 313, 343, 362, 386, 514, 628, 628, 638, 638]}, "dispersion_cm-1": {"(ζ, 0, 0)": {"ζ = 0": [-58, 0, 0, 0, 275, 275, 279, 279, 293, 295, 330, 360, 499, 512, 651, 651, 671, 671], "ζ = 1/4*": [10, 91, 94, 141, 250, 270, 277, 281, 298, 309, 320, 349, 482, 511, 649, 650, 664, 667], "ζ = 1/2": [140, 174, 175, 224, 254, 268, 282, 289, 292, 311, 323, 327, 448, 511, 644, 647, 650, 654], "ζ = 3/4*": [189, 227, 234, 247, 254, 262, 295, 301, 302, 309, 329, 347, 415, 513, 636, 637, 641, 641], "ζ = 1": [210, 234, 234, 256, 256, 298, 298, 299, 301, 313, 343, 362, 386, 514, 628, 628, 638, 638]}, "(ζ, ζ, 0)": {"ζ = 0": [-58, 0, 0, 0, 275, 275, 279, 279, 293, 295, 330, 360, 499, 512, 651, 651, 671, 671], "ζ = 1/8*": [-50, 61, 65, 105, 260, 272, 276, 280, 295, 306, 324, 354, 490, 512, 650, 651, 666, 670], "ζ = 1/4": [67, 118, 127, 194, 241, 263, 269, 287, 293, 310, 316, 336, 473, 511, 647, 649, 652, 667], "ζ = 3/8*": [144, 169, 182, 224, 244, 257, 258, 279, 294, 301, 309, 324, 461, 512, 637, 641, 648, 664], "ζ = 1/2": [178, 207, 219, 220, 237, 237, 244, 282, 287, 290, 309, 331, 458, 513, 631, 637, 649, 663]}, "(0, 0, ζ)": {"ζ = 0": [-58, 0, 0, 0, 275, 275, 279, 279, 293, 295, 330, 360, 499, 512, 651, 651, 671, 671], "ζ = 1/4*": [110, 110, 141, 166, 269, 269, 271, 282, 282, 289, 327, 357, 510, 511, 648, 648, 667, 667], "ζ = 1/2": [188, 188, 232, 249, 250, 250, 252, 272, 272, 286, 335, 339, 483, 523, 639, 639, 651, 651], "ζ = 3/4*": [215, 216, 216, 259, 259, 259, 289, 289, 322, 324, 331, 334, 424, 520, 632, 632, 638, 638], "ζ = 1": [210, 234, 234, 256, 256, 298, 298, 299, 301, 313, 343, 362, 386, 514, 628, 628, 638, 638]}}, "density_of_states": {"bin_width_cm-1": 40, "percent_of_modes": [0, 0, 1, 2, 6, 13, 17, 18, 9, 0, 1, 3, 7, 0, 0, 5, 17], "percent_imaginary": 0.1}, "mean_frequency_cm-1": null, "zero_point_energy_meV_per_atom": null, "vibrational_entropy_J_per_K_mol_atoms": null, "isochoric_heat_capacity_J_per_K_mol_atoms": null}, "structure": {"cell": {"a": 5.108, "c": 4.245}, "sites": [["Cr", "8h", 0.166, 0.666, 0], ["B", "4a", 0, 0, 0.25]], "relaxed_in": "r²SCAN", "starting_structure": "a measured one from the Crystallography Open Database"}, "ground_state": {"method": "r²SCAN", "program": "our DFT code", "energy_above_hull_meV_per_atom": 66, "magnetic_order": "none"}, "notes_on_the_results": {"notes": ["There are imaginary modes at 1 of the 13 wavevectors that were calculated. The lowest calculated mode is 58i cm⁻¹ at Γ. It has 52% of its kinetic energy on B and 48% on Cr. B moves furthest. So the crystal, as calculated, would distort at 0 K, unless zero-point motion prevents it. Heat can make such a structure stable, which harmonic phonons can't show.", "The sums over the modes don't count as values, since they need every mode to be real. With every imaginary mode taken as a real one of the same size, the sums over the zone give a mean frequency of 371 cm⁻¹, a zero-point energy of 68.9 meV per atom, and at 298 K an entropy of 16.5 and a heat capacity of 18.9 J/(K·mol of atoms). The lowest gap in the spectrum runs from 362 to 386 cm⁻¹.", "The remaining notes are on the crystal's structure and ground state.", "Another structure of this formula, one from the Materials Project in space group Fddd, lies 7 meV per atom below the crystal."]}, "run_times": {"this_property": ["Our DFT code, r²SCAN single point, 2 runs (6 atoms): 10 s (12×12×12 k-mesh) and 19 s (16×16×16 k-mesh) on 4 vCPUs (AMD EPYC).", "Our DFT code, r²SCAN single point, 56 runs: from 13 s (6 atoms, 12×12×12 k-mesh) to 2.1 min (24 atoms, 432 k-points) on 16 vCPUs (AMD EPYC), summing to 66 min.", "phonopy, phonon spectrum and thermal properties from given force constants (6 atoms): 3 s on 4 vCPUs (AMD EPYC).", "phonopy, phonon density of states from given force constants (6 atoms): 3 s on 4 vCPUs (AMD EPYC).", "phonopy, phonon dispersion from given force constants (6 atoms): 2 s on 4 vCPUs (AMD EPYC).", "Together these used 18 vCPU-hours."]}}